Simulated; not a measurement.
{"property": "adsorption energy", "adsorbate": "iPrOH", "adsorbate_name": "isopropanol", "adsorbate_formula": "C3H8O", "surface": "bare Pt(111)", "series": ["Adsorption of water and the alcohols, ROH, on bare Pt(111), changing the group R", "Adsorption of iPrOH on the close-packed faces of bare metals, changing the metal"], "definition": "The energy of the slab with one adsorbate, less those of the relaxed clean slab and the free adsorbate, so that a negative one means binding. It has no zero-point, thermal or spin–orbit term.", "method": "Plane-wave PAW DFT, with a dipole correction and Gaussian smearing of 0.2 eV, extrapolated to none. r²SCAN+rVV10 relaxed the slabs at a cutoff of 570 eV with a Γ-centred 3×3 mesh. rev-vdW-DF2 and vdW-DF2 each relaxed the lowest structure and its references again, with no search of its own (so a looser form may be lower in it) and with the slab scaled to its own lattice, at 510 eV (570 for vdW-DF2). The free adsorbate is in a box, at Γ with 0.01 eV of smearing, relaxed from a conformer that the learned potential OrbMol chose. The DFT code's cutoffs are the middle of a smooth edge, and its single points have its search for lower electronic states. The slab's runs have no spin.", "slab": "The slab was cut from the bulk crystal, with 4 atomic layers. The lowest 2 are held at the bulk's places. Its cell has 64 Pt, and one adsorbate on one side, which is 0.94 per nm².", "search": "The learned potential PET-MAD with D3 and another learned potential proposed poses from 240 starts and 48 further moves. DFT took a few steps in 10 trials, and went on to relax 4. The search was for the whole molecule, and didn't look for its reactions, whose products may lie much lower. Starts were put in contact, so a barrier may lie between the gas and a structure here.", "known_errors": "Against 16 measured energies of NH₃ and small organic molecules on Cu, Ag, Au and Pt, r²SCAN+rVV10 failed our check. It missed them by 0.22 eV on average (31% of their mean), always binding too strongly, and changes between like cases by 0.22 eV (42%). The other methods' errors in the energies were 11% in rev-vdW-DF2, 34% in vdW-DF2 and 55% in RPBE (4 cases). Against the RPA on its own structures, on Cu, Ru, Mo and TiN, r²SCAN+rVV10 bound molecules more strongly by 0.42 eV on average (44%, in 38 cases), and atoms and radicals by 0.45 eV (12%, in 17). rev-vdW-DF2 did so by 21% and 13%. In 70 random cases, two searches that were at least as thorough as this one differed by over 0.05 eV in five (by up to 1.2 eV, or about 50%), and in a sixth only one of them found a minimum with the molecule whole. So a lower structure is missed in a few per cent or more. In 25 cases, 1.3 to 2 times the area moved the energy by 0.02 eV on average (1%), and 0.19 at most. On ten metallic faces two more held layers moved CO's and O's energies by 0.06 eV on average (2%), and by 0.13 at most.", "notes": ["The energies here count from the unsheared slab, with the crystal's own stacking."], "adsorption_energy_eV": {"r²SCAN+rVV10": -0.91, "rev-vdW-DF2": -0.73, "vdW-DF2": -0.56}, "agreement": "The 3 functionals agree on the sign. They span 0.35 eV, or 38% of r²SCAN+rVV10's value.", "log10_of_the_desorption_rate_per_s": {"about": "Only an estimate, which takes the binding energy for the barrier. Its prefactor of 1e16 per second is assumed, and could be off by two or three powers of ten. Each 0.1 eV of error in the energy is about another, and r²SCAN+rVV10 mostly binds too strongly, so the true rate is probably higher, and may lie outside the range. A reaction may come first.", "150 °C": {"r²SCAN+rVV10": 5, "range_over_the_functionals": [5, 9]}, "300 °C": {"r²SCAN+rVV10": 8, "range_over_the_functionals": [8, 11]}}, "in_r²SCAN+rVV10": {"geometry": {"about": "A bond here is a distance within 0.4 Å of the sum of two covalent radii, or 0.3 Å with H.", "binding": "Its O is bonded to 1 Pt of the surface.", "bonds_to_the_surface": {"adsorbate O (which had bonds to 1 C and 1 H) to surface Pt": {"ang": [2.26], "bond_index_ICOBI": [0.2]}}, "height_of_its_lowest_O_over_the_outermost_Pt_ang": 2.29, "its_most_changed_bonds_free_and_adsorbed_ang": {"C–O": [[1.432, 1.466]], "O–H": [[0.961, 0.971]]}, "angles_free_and_adsorbed_deg": {"at its bonded O": [[108.0], [108.3]]}, "largest_move_in_the_slab_but_for_H_ang": {"Pt": 0.06}, "shortest_distance_to_its_periodic_images_ang": 7.49}, "parts_of_the_energy_eV": {"straining_the_slab": 0.03, "straining_the_adsorbate": 0.04, "joining_the_two_in_those_shapes": -0.98}, "rVV10's_term_within_the_whole_eV": -0.39, "bader_charges_e": {"net_on_the_adsorbate's_atoms": 0.12, "at_its_closest_bonds_before_and_after": {"adsorbate O (which had bonds to 1 C and 1 H)": [-1.11, -1.06], "surface Pt": [-0.05, 0.11]}}, "dipole_of_the_free_adsorbate_debye": 1.6, "work_function_clean_and_covered_eV": [5.82, 4.82], "d_band_centre_of_the_clean_site_from_the_fermi_level_eV": {"Pt": -2.36}, "structure": {"about": "In Å, from the slab's nearest atom, with z along the outward normal.", "cell_ang": [[11.102, 0.0, 0.0], [-5.551, 9.615, 0.0], [0.0, 0.0, 28.0]], "adsorbate": ["C -0.73 -1.79 3.36", "C 0.56 -1.12 2.99", "C 1.43 -0.73 4.16", "O 0.21 0.10 2.25", "H -1.32 -1.16 4.03", "H -1.33 -1.99 2.46", "H -0.53 -2.75 3.84", "H 1.14 -1.76 2.29", "H 2.35 -0.25 3.82", "H 0.89 -0.06 4.83", "H 1.71 -1.62 4.72", "H 0.98 0.70 2.26"], "nearest_atoms_of_the_slab": ["Pt 0.00 0.00 0.00", "Pt 1.43 -2.42 -0.06", "Pt -1.39 -2.43 -0.05", "Pt 1.42 2.42 -0.05", "Pt 2.82 0.00 -0.05", "Pt -2.78 0.00 -0.05", "Pt -1.38 2.43 -0.05", "Pt -4.15 -2.41 -0.04", "Pt 4.19 -2.40 -0.04", "Pt 0.02 -4.81 -0.04"]}}, "as_the_other_functionals_relaxed_it": {"rev-vdW-DF2": {"lattice_longer_by_percent": 0.7, "bond_from_its_O_to_Pt_ang": 2.31}, "vdW-DF2": {"lattice_longer_by_percent": 4.9, "binding": "Its O is near enough to the surface's Pt for a long or partial bond.", "distance_from_its_O_to_Pt_ang": 2.48}}, "orbital_levels_from_the_vacuum_eV": {"about": "An empty level within 1.2 eV of the vacuum is left out.", "r²SCAN+rVV10": {"free_adsorbate": {"highest_filled": -6.49}}}, "runs_below": "They are those on the slab with its adsorbate, and any that ran out of memory. The references' had like inputs, and are left out with their warnings. The first steps were stopped after six on purpose, which the DFT code can call a failure.", "run_times": ["relaxations with a learned potential, and not DFT (76 atoms): 33 s on one shared H100.", "search for poses with the learned potential PET-MAD-S 1.6.0 and D3 (76 atoms): 1,235 s on 16 vCPUs (AMD EPYC).", "r²SCAN+rVV10 first steps from several poses in the DFT code, 3 runs (76 atoms): 1,007 to 2,016 s each on 8 vCPUs (AMD EPYC, Intel Xeon).", "r²SCAN+rVV10 relaxation, 4 runs (76 atoms): 188 to 3,475 s each on 8 vCPUs (AMD EPYC, Intel Xeon).", "r²SCAN+rVV10 single point, 2 runs (76 atoms): 489 to 814 s each on 8 vCPUs (AMD EPYC).", "rev-vdW-DF2 relaxation (76 atoms): 635 s on 8 vCPUs (AMD EPYC).", "rev-vdW-DF2 single point (76 atoms): 134 s on 8 vCPUs (Intel Xeon).", "vdW-DF2 relaxation (76 atoms): 704 s on 8 vCPUs (AMD EPYC).", "vdW-DF2 single point (76 atoms): 116 s on 16 vCPUs (AMD EPYC)."]}